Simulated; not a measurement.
{"material": "amorphous Si₅₅K₂₃Mg₂₂ oxide", "family": "silicate glasses and oxynitrides", "design": {"base": "Si", "second": "K", "second_percent": 23, "third": "Mg", "third_percent": 22, "fourth": null, "fourth_percent": 0, "nitrogen": 0}, "nominal_atomic_percent": {"K": 9.45, "Mg": 9.03, "O": 58.93, "Si": 22.59}, "method": "One cell of this glass, which learned potentials quenched from the melt and DFT then relaxed. One cell's values scatter about the glass's. Springs kept the hot anions from pairing. So fast a quench leaves more disorder than a real glass has, and the composition may really crystallise or unmix. VASP then calculated the cells in r²SCAN+rVV10 at one k-point, without spin. A learned potential proposes how the ions follow a strain or a field, and directions in which it slides are pinned. That can leave one cell's modulus a fifth too high. The moduli are Voigt's averages, an upper bound. Neighbours are counted within 1.32 times the cation's usual distance to its three nearest anions, and their means are over the cations. The mean bond length averages each kind of bond's median. The formation energy is from the elements' crystals and molecules, with no correction. The electrons' responses are plain r²SCAN's. The spectrum is of independent electrons on a finer mesh, with the empty bands raised by HSE06's shift. Tauc's line is fitted where α is 30,000 to 200,000 per cm, and no gap is given where it ends well below the cells' lowest transitions. The index is at 633 nm, from ε∞ in a finite field, with that spectrum's dispersion.", "check_against_measurements": {"summary": "Against measurements on dense films and bulk glasses of oxides and oxynitrides, this method's mean error, and its root-mean-square error in a change, were: density 1% low and 5% (45 cases); Young's modulus 18% low and 21% (29 cases); index 1% high and 3% (34 cases); dielectric constant κ 3% low and 37% (76 cases); Tauc gap 13% low and 23% (31 cases, and 1 with no value). Over amorphous materials of all sorts, they were 1% high and 2% for 50 bond lengths, and 1% high and 13% for 53 coordination numbers. No formation energy or thermal conductivity was compared.", "properties": {"density": {"bar": "met", "least_change_taken_as_resolved": "12%"}, "Young's modulus": {"bar": "missed, with an error in a change of 21% (23% among films), against a bar of 11% and 64% for predicting no change", "least_change_taken_as_resolved": "26%"}, "refractive index": {"bar": "missed, with an error in a change of 4.1% among films, against a bar of 3.5% and 19% for predicting no change", "least_change_taken_as_resolved": "7%"}, "dielectric constant κ": {"bar": "missed, with an error in a change of 37% (45% among films), against a bar of 15% and 90% for predicting no change", "least_change_taken_as_resolved": "45%"}, "Tauc gap": {"bar": "missed, with an error in a change of 23%, against a bar of 9% and 39% for predicting no change", "least_change_taken_as_resolved": "26%"}, "mean bond length": {"bar": "missed, with an error in a change of 2.7% among films, against a bar of 2% and 22% for predicting no change", "least_change_taken_as_resolved": "4%"}, "mean coordination number": {"bar": "missed, with an error in a change of 13% (15% among films), against a bar of 10% and 69% for predicting no change", "least_change_taken_as_resolved": "17%"}}}, "atoms_in_the_cell": {"K": 8, "Mg": 9, "O": 57, "Si": 22}, "density_g_per_cm3": 2.392, "youngs_modulus_gpa": 60.157, "mean_coordination": 4.667, "mean_bond_length_angstrom": 2.06, "formation_energy_ev_per_atom": -2.898, "static_dielectric_constant": 6.407, "refractive_index": 1.504, "tauc_gap_ev": 5.824, "bulk_modulus_gpa": 39.818, "shear_modulus_gpa": 24.097, "electronic_dielectric_constant": 2.233, "hse06_gap_between_levels_at_gamma_ev": 5.368, "failures": [], "structure_from_the_learned_potential": {"cubic_cell_side_angstrom": 11.336, "positions_angstrom": {"K": [[9.042, 8.794, 5.224], [9.041, 1.352, 1.58], [0.283, 2.451, 4.579], [3.648, 4.22, 9.282], [7.72, 4.915, 10.312], [5.665, 6.945, 4.528], [4.382, 1.792, 4.441], [0.703, 5.536, 11.285]], "Mg": [[2.653, 4.979, 2.912], [6.186, 4.164, 6.742], [3.354, 0.338, 10.058], [10.637, 10.921, 7.7], [2.176, 9.318, 0.961], [9.072, 4.249, 5.878], [4.95, 9.436, 7.844], [0.423, 0.185, 11.33], [5.021, 10.203, 1.205]], "O": [[3.224, 6.111, 5.73], [7.677, 7.306, 8.753], [4.274, 6.18, 11.157], [1.697, 11.017, 4.28], [7.931, 10.342, 9.943], [4.303, 5.878, 2.532], [10.973, 2.06, 11.332], [10.474, 6.576, 2.594], [2.204, 3.898, 1.35], [4.402, 3.715, 6.355], [9.01, 2.991, 4.242], [9.405, 2.717, 9.316], [7.818, 3.22, 7.296], [5.764, 7.891, 6.921], [4.021, 8.773, 0.319], [3.443, 10.588, 2.269], [4.341, 2.404, 1.696], [0.835, 8.608, 8.303], [5.256, 7.897, 9.382], [1.686, 10.088, 10.481], [1.207, 7.733, 1.467], [8.792, 0.64, 7.743], [3.223, 10.056, 8.489], [6.371, 10.647, 7.699], [8.272, 4.97, 2.65], [6.347, 9.409, 2.342], [6.376, 6.97, 1.177], [1.998, 4.209, 7.142], [8.259, 8.665, 0.665], [5.944, 5.465, 8.211], [2.268, 8.667, 5.298], [6.724, 2.824, 2.756], [2.147, 1.612, 2.696], [1.545, 6.567, 3.759], [4.529, 1.922, 9.577], [5.261, 11.238, 10.88], [2.686, 7.695, 9.717], [11.334, 10.182, 6.063], [11.321, 0.775, 9.057], [7.079, 1.427, 9.234], [0.731, 6.86, 6.227], [0.587, 3.396, 9.193], [10.002, 10.656, 0.223], [6.936, 4.413, 4.944], [8.093, 7.561, 3.072], [9.747, 8.473, 9.955], [0.561, 5.846, 8.576], [2.392, 1.386, 0.085], [0.951, 10.739, 1.739], [9.993, 7.31, 7.603], [5.833, 4.472, 0.84], [8.857, 9.577, 7.744], [10.72, 4.003, 6.834], [2.507, 3.897, 4.511], [9.246, 6.022, 4.915], [0.148, 8.771, 3.827], [6.537, 2.106, 0.237]], "Si": [[0.998, 9.699, 4.927], [9.032, 9.611, 10.947], [2.078, 11.313, 2.698], [4.106, 7.667, 10.528], [3.061, 4.422, 5.912], [5.144, 5.913, 1.204], [9.049, 6.235, 3.362], [0.26, 7.189, 7.721], [0.539, 4.322, 7.85], [6.128, 7.041, 8.214], [7.236, 8.214, 1.822], [0.466, 7.493, 2.832], [2.692, 2.373, 1.313], [8.271, 2.11, 8.339], [7.725, 3.776, 3.689], [9.017, 8.152, 8.557], [2.004, 7.06, 5.269], [2.094, 9.158, 9.226], [7.776, 10.763, 8.369], [10.931, 2.191, 9.755], [5.808, 1.312, 10.294], [5.816, 2.962, 1.409]]}}, "structure_relaxed_by_dft": {"cubic_cell_side_angstrom": 11.269, "positions_angstrom": {"K": [[8.941, 8.83, 5.184], [9.041, 1.302, 1.633], [0.282, 2.381, 4.646], [3.561, 4.164, 9.316], [7.784, 4.987, 10.28], [5.633, 6.902, 4.492], [4.377, 1.769, 4.401], [0.583, 5.484, 11.236]], "Mg": [[2.64, 4.943, 2.868], [6.107, 4.126, 6.743], [3.338, 0.327, 9.935], [10.584, 10.884, 7.673], [2.142, 9.272, 0.947], [8.989, 4.22, 5.892], [4.933, 9.397, 7.759], [0.445, 0.197, 11.225], [4.973, 10.125, 1.204]], "O": [[3.239, 6.079, 5.7], [7.625, 7.254, 8.664], [4.24, 6.125, 11.092], [1.663, 10.991, 4.251], [7.828, 10.189, 9.882], [4.321, 5.801, 2.529], [10.944, 2.083, 0.067], [10.411, 6.508, 2.599], [2.223, 3.911, 1.268], [4.346, 3.641, 6.324], [8.938, 2.922, 4.28], [9.35, 2.723, 9.345], [7.747, 3.237, 7.336], [5.698, 7.83, 6.864], [3.968, 8.703, 0.335], [3.409, 10.543, 2.257], [4.325, 2.374, 1.642], [0.809, 8.59, 8.224], [5.235, 7.869, 9.343], [1.685, 10.032, 10.401], [1.163, 7.692, 1.418], [8.801, 0.677, 7.676], [3.209, 10.011, 8.401], [6.344, 10.612, 7.579], [8.237, 4.901, 2.659], [6.323, 9.363, 2.33], [6.36, 6.931, 1.14], [1.967, 4.217, 7.116], [8.297, 8.598, 0.72], [5.859, 5.419, 8.203], [2.272, 8.643, 5.266], [6.685, 2.77, 2.738], [2.11, 1.64, 2.638], [1.576, 6.553, 3.71], [4.567, 1.892, 9.454], [5.215, 11.128, 10.799], [2.668, 7.64, 9.616], [11.256, 10.141, 6.036], [0.021, 0.807, 9.04], [7.112, 1.261, 9.176], [0.745, 6.809, 6.169], [0.6, 3.427, 9.201], [9.947, 10.631, 0.119], [6.864, 4.361, 4.939], [8.025, 7.489, 3.094], [9.693, 8.37, 9.884], [0.482, 5.845, 8.532], [2.388, 1.386, 0.021], [0.913, 10.69, 1.714], [9.903, 7.315, 7.47], [5.846, 4.428, 0.802], [8.812, 9.578, 7.71], [10.616, 3.916, 6.856], [2.454, 3.886, 4.476], [9.186, 5.969, 4.936], [0.14, 8.73, 3.799], [6.539, 2.053, 0.209]], "Si": [[0.987, 9.661, 4.9], [8.987, 9.526, 10.864], [2.041, 0.006, 2.67], [4.069, 7.612, 10.462], [3.029, 4.393, 5.879], [5.138, 5.858, 1.183], [8.994, 6.174, 3.38], [0.227, 7.175, 7.638], [0.515, 4.317, 7.833], [6.067, 6.993, 8.168], [7.215, 8.16, 1.824], [0.459, 7.451, 2.805], [2.675, 2.374, 1.253], [8.266, 2.11, 8.323], [7.67, 3.715, 3.697], [8.947, 8.13, 8.472], [2.024, 7.031, 5.227], [2.079, 9.108, 9.138], [7.71, 10.772, 8.34], [10.891, 2.214, 9.759], [5.799, 1.249, 10.219], [5.808, 2.918, 1.372]]}}, "run_times": ["melt and quench on the learned potential PET-MAD-S 1.6, 6 runs (96 to 102 atoms): 3,449 to 4,314 s each on 4 vCPUs (Intel Xeon).", "r²SCAN+rVV10 relaxation in VASP, 6 runs (96 to 102 atoms): 253 to 933 s each on 16 vCPUs (AMD EPYC, Intel Xeon).", "r²SCAN response to a field in VASP, 4 runs (96 to 102 atoms): 903 to 1,432 s each on 16 vCPUs (Intel Xeon).", "r²SCAN+rVV10 force constants in VASP, 4 runs (96 to 102 atoms): 438 to 726 s each on 16 vCPUs (AMD EPYC, Intel Xeon).", "r²SCAN+rVV10 elastic constants in VASP, 6 runs (96 to 102 atoms): 648 to 977 s each on 16 vCPUs (AMD EPYC, Intel Xeon).", "HSE06 levels in VASP, 4 runs (96 to 102 atoms): 125 to 194 s each on 16 vCPUs (AMD EPYC, Intel Xeon).", "r²SCAN optical spectrum in VASP, 4 runs (96 to 102 atoms): 415 to 999 s each on 16 vCPUs (AMD EPYC, Intel Xeon).", "r²SCAN response to a field in VASP (again, by damped steps, as the Born charges had missed their sum rule), 3 runs (96 to 102 atoms): 854 to 1,192 s each on 16 vCPUs (AMD EPYC, Intel Xeon)."]}